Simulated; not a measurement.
{"case": "Te in place of Ge at the interface of NiGe(001) on Ge(001)", "method": "The results below are calculated by density functional theory, and not measured. Each follows the name of its functional. The learned potential PET-MAD relaxed 296 starting structures. From its lowest, undistorted sites and displacements of the best, r²SCAN in our DFT code (PAW, 500 eV, Gaussian smearing of 0.1 eV) relaxed 27 to 0.02 eV/Å on a shifted 3×2 k-mesh, and gave the listed sites' values on 5×4. The slab has a dipole correction. Its two ends are held, at the distance that PET-MAD's relaxation or else the clean cell gave, unless r²SCAN's stress across it was over 0.3 GPa and so reset that. HSE06, also in our DFT code, ran on the whole cell at r²SCAN's structures. Its value is its difference from r²SCAN on 2×2, added to r²SCAN's. Taking that on 2×2 with another shift instead moves the energies and shifts that are given by up to 0.04 eV. For 5 of HSE06's sites our DFT code warned that a state with a gap or unpaired electrons might lie lower, which wasn't pursued. Band edges are the bulk crystal's in the same functional, placed in the cell by the potential at its atoms. A site has spin only where a moment is given. Nothing has spin–orbit coupling.", "check_against_measurements": "This method failed its check against measurements: r²SCAN missed 14 segregation and partition energies at silicides and germanides by 0.46 eV (root mean square), against 0.28 eV for guessing zero, though nearly all of those rest on one study each and about half weren't at equilibrium. Its shifts at the lowest site missed 22 measured changes in the effective barrier, mostly at unknown densities of dopant, by 0.26 eV, against 0.29 eV for guessing no change, and had the right sign for only 11 of the 15 that were 0.1 eV or more. No measurement tested the segregation energy from the semiconductor's interior, which site is lowest, the barriers themselves, or any value in HSE06 or at the lower density.", "numerical_checks": "In 24 cases at contacts, r²SCAN single points in VASP came within 0.08 eV of our DFT code's for one segregation energy each and any shift, and a finer k-mesh moved those by up to 0.04 eV. A longer search found no lower site for that energy but for a form of Se in Si that only a dense sheet can take. A slab thinner by a fifth moved four dopants' energies at one contact by up to 0.07 eV from the semiconductor's interior and 0.13 eV from the metal's.", "limits": "This is one ordered interface at 0 K, with one dopant atom in each cell. It has no steps, dislocations, vacancies, clusters or second phases, which can dominate a real sample, and nothing tests whether so much of the dopant would dissolve.", "interface": "Calculated figures here are r²SCAN's, unless another method is named. NiGe (MnP type, space group Pnma, with a = 5.31, b = 3.45 and c = 5.80 Å before straining) is laid with its (001) face on Ge(001), and its [2 1 0] direction along the semiconductor's [0 1 0]. The semiconductor has r²SCAN's own lattice, and the contact is strained to fit it, by +1.7% along that direction and +3.8% across it, with a shear strain of 0.8%. That leaves it under a mean tension of 3.8 GPa, which a relaxed film lacks. That stress lowers a dopant's energy inside the contact by about 0.12 eV for each 5 Å³ that it adds, and does the opposite for one that shrinks the crystal. This orientation was picked because it fits a small cell, and needn't be the one in which a real film grows. The Ge ends in a plane of 5 Ge (a whole one has 6), with 1 bond between those atoms. The next plane has 1 Ni, and the one over it 1 Ge. At the interface, 1 Ni lies off the contact's own sites, and is counted with it. The bonds from the semiconductor to the contact, up to 1.2 times the sum of the covalent radii, are 7 Ge–Ni of 2.35 to 2.53 Å and 5 Ge–Ge of 2.43 to 2.80 Å. The slab has 30 Å of the semiconductor under 17 Å of the contact. The contact's far face is held on the strained crystal's sites, and is bare. Hydrogen closes every bond of the semiconductor's far face. In r²SCAN the Fermi level lies in or close to the valence band, so carriers bend the bands, by 0.06 eV between a depth of 8 Å and where the barrier is read. A test of whether the clean slab would keep a magnetic moment gave no result. The learned potential PET-MAD searched over where each crystal ends and how the two lie, with single atoms of Ni and Ge added or removed, and r²SCAN relaxed 10 of its lowest structures. The lowest of those was taken. Short anneals with that potential then found no lower arrangement of the same atoms. The search may have missed a lower structure, and kept only abrupt ones, so any mixing or further reaction of the two crystals is left out. The structure wasn't compared with a measured one.", "definitions": "The segregation energy is that of the cell with Te on the lowest site found at the interface, less that with it on the lowest found in one side's interior, both in place of Ge. It is negative where the dopant prefers the interface, which reaches from about 3.7 Å under the boundary to 3.6 Å over it. The boundary is the height at which Ge, below, meets NiGe. The energies in sites count from that lowest site at the interface. Every cell is neutral and has one dopant, so in an interior too the dopants form a sheet. Its carriers can pass to the other side, 1 to 2 nm away, so that reference isn't a bulk crystal's at a set Fermi level. The shift is the doped cell's barrier for electrons less the clean cell's, from the electrostatic potential at the deep atoms of each side, so that it includes any band bending in the first 1 to 2 nm. The barrier for holes changes by as much the other way. A barrier lies between the Fermi level and a band edge of bulk Ge, and is negative where the Fermi level is in that band. Te was also tried in place of Ni or as an interstitial, with DFT only where the potential put that near the lowest. Sites that replace different atoms are compared at the chemical potentials that the crystals Ge and NiGe set.", "warnings": ["HSE06 had a coarse k-mesh here, on which other contacts' shifts were up to about 0.1 eV off.", "In r²SCAN the fit leaves NiGe under a mean tension of 3.8 GPa, which can move a misfitting dopant's energy there by tenths of an eV from a relaxed film's.", "There is no value at a lower density, so how far the results are from a lone dopant's is untested.", "Some of these results are doubtful; see the notes after them."], "dopant_density_in_1e14_per_cm2": 1.03, "segregation_energy_eV": {"from the interior of Ge": {"r2SCAN": -2.45, "HSE06": -2.56}, "from the interior of NiGe": {"r2SCAN": -1.31, "HSE06": -1.28}}, "electron_barrier_shift_eV": {"r2SCAN": 0.0, "HSE06": -0.03}, "lowest_site_at_the_interface": {"relaxed_in": "r2SCAN", "place": "the third atomic layer of NiGe", "sort": "in place of Ge", "height_over_the_boundary_A": 1.0, "neighbours": "4 Ni at 2.58 to 2.60 Å", "replaces_atom": 147, "largest_move_of_another_atom_A": 0.7}, "partition_energy_eV": {"inside NiGe less inside Ge": {"r2SCAN": -1.14, "HSE06": -1.28}}, "barriers_eV": {"r2SCAN": {"clean": {"for electrons": 0.38, "for holes": -0.03}, "doped": {"for electrons": 0.38, "for holes": -0.03}}, "HSE06": {"clean": {"for electrons": 0.73, "for holes": 0.01}, "doped": {"for electrons": 0.7, "for holes": 0.04}}}, "sites": [{"relaxed_in": "r2SCAN", "place": "the interior of Ge", "sort": "in place of Ge", "height_over_the_boundary_A": -15.8, "neighbours": "4 Ge at 2.74 to 2.75 Å", "replaces_atom": 58, "counts_as_the_interface": false, "energy_eV": {"r2SCAN": 2.45, "HSE06": 2.56}, "raises_the_upper_ends_levels_against_the_lowers_by_eV": {"r2SCAN": 0.67}}, {"relaxed_in": "r2SCAN", "place": "the seventh atomic layer of Ge", "sort": "in place of Ge", "height_over_the_boundary_A": -8.7, "neighbours": "4 Ge at 2.72 to 2.76 Å", "replaces_atom": 90, "counts_as_the_interface": false, "energy_eV": {"r2SCAN": 2.07}, "raises_the_upper_ends_levels_against_the_lowers_by_eV": {"r2SCAN": 0.57}}, {"relaxed_in": "r2SCAN", "place": "the third atomic layer of Ge", "sort": "in place of Ge", "height_over_the_boundary_A": -3.0, "neighbours": "4 Ge at 2.66 to 3.16 Å", "replaces_atom": 112, "counts_as_the_interface": true, "energy_eV": {"r2SCAN": 0.8, "HSE06": 0.75}, "electron_barrier_shift_eV": {"r2SCAN": -0.2, "HSE06": -0.32}}, {"relaxed_in": "r2SCAN", "place": "the second atomic layer of Ge", "sort": "in place of Ge", "height_over_the_boundary_A": -1.6, "neighbours": "1 Ni at 2.56 Å and 3 Ge at 2.66 to 2.80 Å", "replaces_atom": 119, "counts_as_the_interface": true, "energy_eV": {"r2SCAN": 0.32}, "electron_barrier_shift_eV": {"r2SCAN": -0.19}}, {"relaxed_in": "r2SCAN", "place": "the first atomic layer of Ge", "sort": "in place of Ge", "height_over_the_boundary_A": -0.4, "neighbours": "1 Ni at 2.49 Å and 3 Ge at 2.68 to 2.76 Å", "replaces_atom": 138, "counts_as_the_interface": true, "energy_eV": {"r2SCAN": 0.15}, "electron_barrier_shift_eV": {"r2SCAN": -0.11}}, {"relaxed_in": "r2SCAN", "place": "the first atomic layer of Ge", "sort": "in place of Ge", "height_over_the_boundary_A": 0.0, "neighbours": "2 Ni at 2.58 to 2.72 Å and 2 Ge at 2.66 to 2.86 Å", "replaces_atom": 114, "counts_as_the_interface": true, "energy_eV": {"r2SCAN": 0.14, "HSE06": 0.1}, "electron_barrier_shift_eV": {"r2SCAN": -0.03, "HSE06": -0.1}}, {"relaxed_in": "r2SCAN", "place": "the third atomic layer of NiGe", "sort": "in place of Ge", "height_over_the_boundary_A": 1.0, "neighbours": "4 Ni at 2.58 to 2.60 Å", "replaces_atom": 147, "largest_move_of_another_atom_A": 0.7, "counts_as_the_interface": true, "energy_eV": {"r2SCAN": 0.0, "HSE06": 0.0}, "electron_barrier_shift_eV": {"r2SCAN": 0.0, "HSE06": -0.03}}, {"relaxed_in": "r2SCAN", "place": "the interior of NiGe", "sort": "in place of Ge", "height_over_the_boundary_A": 9.8, "neighbours": "6 Ni at 2.45 to 2.57 Å", "replaces_atom": 211, "counts_as_the_interface": false, "energy_eV": {"r2SCAN": 1.31, "HSE06": 1.28}}], "change_in_an_electrons_potential_energy": {"about": "In r²SCAN, with the dopant on that lowest site: the median over the other atoms in slices of 4 Å, against the deep atoms of Ge.", "height_over_the_boundary_A": [-29, -26, -21, -18, -14, -10, -6, -2, 2, 6, 10, 14, 17], "eV": [0.0, 0.0, 0.0, 0.0, 0.0, 0.0, -0.01, -0.02, -0.02, 0.0, 0.0, 0.0, 0.0]}, "structures": {"about": "Cartesian positions in Å, both relaxed in r²SCAN. The doped one has the lowest site at the interface, and began from PET-MAD's relaxed structure. Atoms count from 1.", "cell": [[4.013, 8.0261, 0.0], [-8.0261, 8.0261, 0.0], [0.0, 0.0, 61.3944]], "boundary_z": 37.74, "held_atoms": [1, 2, 8, 9, 15, 16, 22, 23, 29, 30, 36, 37, 43, 44, 45, 46, 47, 48, 49, 50, 51, 52, 53, 54, 198, 199, 200, 201, 214, 215, 216, 217, 230, 231, 232, 233, 246, 247, 248, 249, 262, 263, 264, 265], "clean": ["Ge -0.010 2.310 7.882", "Ge -2.016 13.998 9.213", "Ge -6.029 7.983 10.627", "Ge -0.009 12.046 12.042", "Ge -4.022 6.026 13.460", "Ge 1.998 10.033 14.879", "Ge -2.014 4.014 16.298", "Ge -0.009 6.323 7.883", "Ge -6.029 9.985 9.212", "Ge -6.029 11.995 10.627", "Ge -4.022 8.033 12.042", "Ge -4.022 10.040 13.460", "Ge -2.015 6.020 14.878", "Ge -2.014 8.026 16.297", "Ge -0.010 10.336 7.882", "Ge 1.997 5.971 9.213", "Ge 1.997 7.983 10.627", "Ge -4.022 12.046 12.042", "Ge -4.022 14.052 13.460", "Ge -2.015 10.033 14.879", "Ge -2.014 12.040 16.298", "Ge -4.023 6.323 7.883", "Ge 1.997 9.985 9.212", "Ge -2.016 3.969 10.627", "Ge 4.004 8.033 12.042", "Ge -0.009 2.014 13.460", "Ge -2.015 14.046 14.878", "Ge -6.028 8.026 16.297", "Ge -4.023 10.336 7.882", "Ge -2.016 5.972 9.213", "Ge -2.016 7.983 10.627", "Ge -0.009 4.020 12.042", "Ge -0.009 6.026 13.460", "Ge -6.028 10.033 14.879", "Ge 1.999 4.014 16.298", "Ge -4.023 14.349 7.883", "Ge -2.016 9.985 9.213", "Ge -2.016 11.995 10.627", "Ge -0.009 8.033 12.042", "Ge -0.009 10.040 13.460", "Ge 1.998 6.020 14.878", "Ge 1.999 8.026 16.297", "H -0.009 3.816 7.617", "H -0.009 1.657 6.500", "H -0.009 5.671 6.500", "H -0.009 7.829 7.618", "H -0.009 11.842 7.617", "H -0.010 9.683 6.500", "H -4.023 7.829 7.619", "H -4.023 5.671 6.500", "H -4.023 11.842 7.617", "H -4.022 9.683 6.500", "H -4.022 13.697 6.500", "H -4.022 15.855 7.619", "Ge 4.005 8.026 17.717", "Ge -0.008 2.006 19.136", "Ge -2.013 14.047 20.558", "Ge -6.026 8.028 21.979", "Ge -0.006 12.037 23.392", "Ge -4.023 6.017 24.809", "Ge 2.003 10.033 26.246", "Ge -2.017 4.018 27.666", "Ge 4.008 8.020 29.077", "Ge -0.008 4.014 17.718", "Ge -0.007 6.021 19.138", "Ge -6.027 10.032 20.555", "Ge 2.000 4.011 21.974", "Ge -4.019 8.030 23.399", "Ge -4.017 10.037 24.821", "Ge -2.018 6.011 26.226", "Ge -2.010 8.018 27.635", "Ge -0.011 4.024 29.090", "Ge -0.007 8.026 17.716", "Ge -0.007 10.032 19.135", "Ge 2.000 6.021 20.558", "Ge 2.001 8.027 21.979", "Ge -4.018 12.037 23.392", "Ge -4.019 14.041 24.811", "Ge -2.006 10.039 26.237", "Ge -2.008 12.048 27.661", "Ge -0.006 7.999 29.053", "Ge -0.008 12.040 17.718", "Ge -4.020 6.021 19.138", "Ge 1.999 10.032 20.556", "Ge -2.013 4.013 21.973", "Ge 4.007 8.028 23.401", "Ge -0.005 2.011 24.821", "Ge -2.014 14.047 26.232", "Ge -6.029 8.028 27.648", "Ge -0.009 12.045 29.094", "Ge -4.021 8.026 17.716", "Ge -4.020 10.032 19.136", "Ge -2.013 6.022 20.557", "Ge -2.012 8.028 21.979", "Ge -0.007 4.011 23.392", "Ge -0.006 6.014 24.814", "Ge -6.025 10.042 26.243", "Ge 2.004 4.020 27.674", "Ge -4.014 8.033 29.049", "Ge -4.021 12.040 17.718", "Ge -4.020 14.047 19.138", "Ge -2.013 10.031 20.554", "Ge -2.012 12.036 21.973", "Ge -0.005 8.026 23.400", "Ge -0.001 10.035 24.819", "Ge 2.002 6.010 26.231", "Ge 2.007 8.012 27.649", "Ge -4.007 12.050 29.091", "Ge -0.029 2.004 30.486", "Ge -5.980 6.053 31.944", "Ge -6.013 8.086 33.363", "Ge -0.015 12.008 34.835", "Ge -4.318 6.027 36.215", "Ge -1.775 1.861 37.879", "Ge -0.001 6.028 30.527", "Ge -6.032 10.030 31.873", "Ge -6.010 12.011 33.302", "Ge -4.066 8.114 34.875", "Ge -3.799 10.168 36.271", "Ge -2.203 6.168 37.468", "Ge -0.026 9.993 30.462", "Ge 2.022 6.033 31.941", "Ge 2.013 8.049 33.367", "Ge -3.920 12.004 34.624", "Ge -4.042 14.004 36.000", "Ge -1.210 8.295 38.191", "Ge -4.005 6.053 30.491", "Ge 1.957 10.012 31.889", "Ge -2.095 3.999 33.280", "Ge 0.011 0.078 34.796", "Ge 0.062 2.116 36.225", "Ge -2.339 13.780 37.760", "Ge -4.012 10.023 30.482", "Ge -2.023 6.055 31.944", "Ge -2.030 8.030 33.438", "Ge -0.078 3.945 34.606", "Ge -0.122 5.911 36.032", "Ge -5.926 10.801 37.437", "Ge -3.991 14.055 30.525", "Ge -2.008 9.978 31.908", "Ge -1.925 12.002 33.270", "Ge 0.029 8.058 34.825", "Ge 0.100 10.015 36.417", "Ge 1.967 5.280 37.155", "Ni 3.095 8.634 39.692", "Ni -2.247 2.904 40.124", "Ge -6.598 7.987 39.125", "Ge 0.147 2.423 40.828", "Ni -6.157 7.175 42.435", "Ni 0.615 1.540 43.161", "Ge 3.528 7.800 41.950", "Ge -1.731 2.178 43.676", "Ni -3.094 5.468 39.695", "Ni -4.514 8.011 40.343", "Ge -0.934 4.591 39.093", "Ge -2.271 7.292 40.908", "Ni -0.583 3.901 42.495", "Ni -1.793 6.332 43.163", "Ge -2.844 4.540 41.877", "Ge -4.094 7.042 43.650", "Ni -5.825 10.209 39.711", "Ni 1.047 4.676 40.367", "Ge -3.565 9.885 39.184", "Ge -4.652 12.094 40.720", "Ni -2.970 8.851 42.465", "Ni -4.157 11.220 43.079", "Ge -5.332 9.458 41.956", "Ge 1.522 3.786 43.652", "Ni -0.166 7.017 39.842", "Ni -1.299 9.533 40.287", "Ge 2.096 6.549 39.221", "Ge 0.980 8.781 40.874", "Ni 2.642 5.521 42.463", "Ni 1.432 7.948 43.144", "Ge 0.300 6.140 42.010", "Ge -0.908 8.626 43.668", "Ni -2.519 12.136 39.567", "Ni -3.809 14.332 40.331", "Ge -0.286 11.487 39.075", "Ge -5.300 5.755 40.758", "Ni 0.206 10.371 42.417", "Ni -0.932 12.802 43.074", "Ge -2.099 11.117 41.816", "Ge -3.275 13.448 43.619", "Ni -1.884 10.416 37.726", "Ni 3.061 8.699 45.282", "Ni -2.165 3.082 45.933", "Ge -6.627 8.052 44.729", "Ge 0.183 2.424 46.475", "Ni -6.181 7.171 48.081", "Ni 3.070 8.724 50.904", "Ni -2.142 3.105 51.550", "Ni 0.638 1.543 48.737", "Ge -6.627 8.059 50.345", "Ge 3.517 7.818 47.536", "Ge -1.704 2.207 49.292", "Ge 0.184 2.464 52.121", "Ni -6.194 7.193 53.686", "Ni 0.628 1.575 54.348", "Ge 3.508 7.854 53.140", "Ge -1.709 2.236 54.894", "Ni -3.357 5.512 45.270", "Ni -4.542 7.932 45.917", "Ge -1.025 4.827 44.752", "Ge -2.215 7.261 46.469", "Ni -0.576 3.951 48.074", "Ni -3.350 5.516 50.901", "Ni -4.549 7.921 51.549", "Ni -1.767 6.363 48.730", "Ge -1.012 4.848 50.339", "Ge -2.912 4.620 47.529", "Ge -4.103 7.032 49.290", "Ge -2.223 7.279 52.121", "Ni -0.576 3.983 53.686", "Ni -1.780 6.391 54.348", "Ge -2.913 4.644 53.140", "Ge -4.117 7.052 54.894", "Ni -5.758 10.323 45.279", "Ni 1.064 4.686 45.925", "Ge -3.416 9.699 44.712", "Ge -4.613 12.070 46.474", "Ni -2.968 8.778 48.080", "Ni -5.760 10.331 50.900", "Ni 1.063 4.710 51.545", "Ni -4.176 11.183 48.739", "Ge -3.416 9.666 50.344", "Ge -5.306 9.434 47.540", "Ge 1.505 3.814 49.286", "Ge -4.633 12.093 52.121", "Ni -2.984 8.799 53.686", "Ni -4.188 11.206 54.348", "Ge -5.321 9.460 53.140", "Ge 1.501 3.841 54.894", "Ni -0.138 7.110 45.266", "Ni -1.343 9.529 45.934", "Ge 2.203 6.430 44.733", "Ge 0.986 8.853 46.480", "Ni 2.644 5.560 48.079", "Ni -0.140 7.118 50.902", "Ni -1.339 9.524 51.554", "Ni 1.440 7.960 48.741", "Ge 2.201 6.451 50.345", "Ge 0.308 6.215 47.530", "Ge -0.897 8.635 49.294", "Ge 0.986 8.884 52.121", "Ni 2.635 5.588 53.686", "Ni 1.431 7.996 54.348", "Ge 0.297 6.249 53.140", "Ge -0.906 8.657 54.894", "Ni -2.541 11.950 45.259", "Ni -3.741 14.330 45.918", "Ge -0.218 11.276 44.697", "Ge -5.419 5.657 46.475", "Ni 0.235 10.379 48.083", "Ni -2.546 11.936 50.901", "Ni -3.749 14.340 51.548", "Ni -0.966 12.791 48.741", "Ge -0.207 11.271 50.343", "Ge -2.100 11.050 47.533", "Ge -3.305 13.451 49.292", "Ge -5.433 5.674 52.121", "Ni 0.227 10.404 53.686", "Ni -0.977 12.812 54.348", "Ge -2.110 11.065 53.140", "Ge -3.314 13.473 54.894"], "doped": ["Ge -0.010 2.310 7.857", "Ge -2.016 13.998 9.188", "Ge -6.027 7.982 10.601", "Ge -0.007 12.041 12.015", "Ge -4.018 6.020 13.431", "Ge 2.002 10.024 14.850", "Ge -2.009 4.004 16.268", "Ge -0.009 6.323 7.858", "Ge -6.029 9.985 9.187", "Ge -6.027 11.995 10.601", "Ge -4.020 8.028 12.015", "Ge -4.018 10.034 13.432", "Ge -2.011 6.011 14.849", "Ge -2.009 8.016 16.266", "Ge -0.010 10.336 7.857", "Ge 1.997 5.972 9.188", "Ge 1.999 7.982 10.601", "Ge -4.020 12.041 12.015", "Ge -4.018 14.046 13.431", "Ge -2.011 10.024 14.850", "Ge -2.009 12.030 16.268", "Ge -4.023 6.323 7.858", "Ge 1.997 9.985 9.187", "Ge -2.014 3.968 10.601", "Ge 4.007 8.028 12.015", "Ge -0.005 2.008 13.432", "Ge -2.011 14.037 14.849", "Ge -6.022 8.016 16.266", "Ge -4.023 10.336 7.857", "Ge -2.016 5.972 9.188", "Ge -2.014 7.982 10.601", "Ge -0.007 4.015 12.015", "Ge -0.005 6.020 13.431", "Ge -6.024 10.024 14.850", "Ge 2.004 4.004 16.268", "Ge -4.023 14.349 7.858", "Ge -2.016 9.985 9.187", "Ge -2.014 11.994 10.601", "Ge -0.007 8.028 12.015", "Ge -0.005 10.034 13.432", "Ge 2.002 6.011 14.849", "Ge 2.004 8.016 16.266", "H -0.009 3.816 7.592", "H -0.009 1.657 6.475", "H -0.009 5.671 6.475", "H -0.009 7.829 7.593", "H -0.009 11.842 7.592", "H -0.010 9.683 6.475", "H -4.023 7.829 7.594", "H -4.023 5.671 6.475", "H -4.023 11.842 7.592", "H -4.022 9.683 6.475", "H -4.022 13.697 6.475", "H -4.022 15.855 7.594", "Ge 4.011 8.013 17.685", "Ge -0.001 1.992 19.103", "Ge -2.006 14.029 20.524", "Ge -6.019 8.009 21.944", "Ge 0.002 12.015 23.355", "Ge -4.013 5.993 24.771", "Ge 2.013 10.009 26.208", "Ge -2.007 3.990 27.631", "Ge 4.019 7.983 29.025", "Ge -0.002 4.001 17.687", "Ge 0.000 6.007 19.105", "Ge -6.020 10.014 20.521", "Ge 2.008 3.993 21.938", "Ge -4.011 8.008 23.364", "Ge -4.009 10.016 24.784", "Ge -2.009 5.984 26.190", "Ge -2.003 7.993 27.594", "Ge 0.000 3.997 29.054", "Ge -0.002 8.013 17.684", "Ge -0.001 10.017 19.102", "Ge 2.007 6.003 20.524", "Ge 2.008 8.008 21.945", "Ge -4.011 12.015 23.355", "Ge -4.009 14.017 24.775", "Ge -1.998 10.015 26.200", "Ge -1.996 12.019 27.628", "Ge 0.003 7.973 29.007", "Ge -0.002 12.027 17.686", "Ge -4.014 6.007 19.105", "Ge 2.006 10.013 20.522", "Ge -2.006 3.994 21.937", "Ge 4.015 8.006 23.366", "Ge 0.004 1.989 24.784", "Ge -2.003 14.017 26.193", "Ge -6.018 7.999 27.604", "Ge 0.003 12.011 29.064", "Ge -4.015 8.013 17.684", "Ge -4.014 10.017 19.103", "Ge -2.006 6.004 20.523", "Ge -2.005 8.009 21.944", "Ge 0.000 3.989 23.355", "Ge 0.001 5.990 24.776", "Ge -6.016 10.017 26.205", "Ge 2.013 3.994 27.636", "Ge -4.006 8.001 29.007", "Ge -4.015 12.027 17.687", "Ge -4.013 14.033 19.105", "Ge -2.007 10.013 20.520", "Ge -2.005 12.018 21.937", "Ge 0.002 8.005 23.365", "Ge 0.008 10.014 24.782", "Ge 2.010 5.982 26.190", "Ge 2.015 7.983 27.604", "Ge -3.998 12.021 29.054", "Ge -0.018 1.962 30.430", "Ge -5.969 6.020 31.907", "Ge -5.992 8.056 33.326", "Ge 0.021 11.952 34.751", "Ge -4.267 5.932 36.157", "Ge -1.757 1.897 37.861", "Ge 0.007 6.007 30.483", "Ge -6.028 9.989 31.820", "Ge -6.036 11.979 33.227", "Ge -4.063 8.074 34.864", "Ge -3.801 10.163 36.237", "Ge -2.179 6.194 37.445", "Ge -0.010 9.955 30.431", "Ge 2.030 6.013 31.897", "Ge 2.043 8.012 33.353", "Ge -3.953 11.942 34.527", "Ge -4.008 13.925 35.935", "Ge -1.190 8.351 38.136", "Ge -3.993 6.024 30.454", "Ge 1.987 9.963 31.848", "Ge -2.065 3.958 33.215", "Ge 0.057 0.049 34.786", "Ge 0.093 2.117 36.196", "Ge -2.248 13.086 37.470", "Ge -4.003 9.992 30.438", "Ge -2.010 6.030 31.905", "Ge -2.023 7.999 33.413", "Ge -0.072 3.932 34.574", "Ge -0.106 5.903 36.001", "Ge -5.903 10.868 37.416", "Ge -3.980 14.028 30.485", "Ge -2.002 9.939 31.866", "Ge -1.921 11.963 33.222", "Ge 0.042 8.041 34.792", "Ge 0.117 10.001 36.385", "Ge 1.993 5.331 37.129", "Ni 3.048 8.641 39.686", "Ni -2.196 2.927 40.119", "Te -6.630 8.046 38.764", "Ge 0.163 2.432 40.825", "Ni -6.150 7.169 42.466", "Ni 0.619 1.551 43.147", "Ge 3.534 7.817 41.948", "Ge -1.723 2.196 43.667", "Ni -3.114 5.488 39.679", "Ni -4.560 8.001 40.311", "Ge -0.927 4.641 39.087", "Ge -2.290 7.314 40.870", "Ni -0.587 3.922 42.480", "Ni -1.791 6.359 43.144", "Ge -2.847 4.564 41.865", "Ge -4.094 7.039 43.656", "Ni -5.776 10.303 39.719", "Ni 1.035 4.691 40.377", "Ge -3.513 9.842 39.200", "Ge -4.642 12.153 40.713", "Ni -2.993 8.847 42.440", "Ni -4.164 11.220 43.084", "Ge -5.338 9.461 41.947", "Ge 1.524 3.808 43.636", "Ni -0.175 7.044 39.812", "Ni -1.276 9.573 40.255", "Ge 2.111 6.517 39.237", "Ge 0.980 8.796 40.866", "Ni 2.667 5.549 42.454", "Ni 1.431 7.965 43.138", "Ge 0.300 6.169 41.994", "Ge -0.916 8.642 43.658", "Ni -2.515 12.078 39.626", "Ni -3.743 14.361 40.329", "Ge -0.243 11.483 39.103", "Ge -5.320 5.758 40.748", "Ni 0.219 10.388 42.417", "Ni -0.937 12.796 43.068", "Ge -2.098 11.093 41.846", "Ge -3.273 13.450 43.634", "Ni -1.889 10.539 37.686", "Ni 3.064 8.711 45.269", "Ni -2.160 3.091 45.928", "Ge -6.624 8.058 44.727", "Ge 0.184 2.435 46.470", "Ni -6.179 7.175 48.086", "Ni 3.071 8.726 50.899", "Ni -2.142 3.107 51.548", "Ni 0.639 1.550 48.731", "Ge -6.628 8.063 50.344", "Ge 3.516 7.827 47.535", "Ge -1.704 2.211 49.289", "Ge 0.183 2.463 52.121", "Ni -6.194 7.193 53.686", "Ni 0.628 1.575 54.348", "Ge 3.508 7.854 53.140", "Ge -1.709 2.236 54.894", "Ni -3.353 5.517 45.267", "Ni -4.541 7.935 45.925", "Ge -1.028 4.844 44.735", "Ge -2.213 7.266 46.469", "Ni -0.573 3.957 48.072", "Ni -3.347 5.518 50.900", "Ni -4.550 7.923 51.550", "Ni -1.766 6.366 48.730", "Ge -1.009 4.850 50.339", "Ge -2.909 4.624 47.529", "Ge -4.101 7.037 49.291", "Ge -2.223 7.280 52.122", "Ni -0.576 3.983 53.686", "Ni -1.780 6.391 54.348", "Ge -2.913 4.644 53.140", "Ge -4.117 7.052 54.894", "Ni -5.764 10.332 45.269", "Ni 1.061 4.695 45.912", "Ge -3.424 9.700 44.710", "Ge -4.619 12.077 46.469", "Ni -2.969 8.785 48.077", "Ni -5.760 10.333 50.898", "Ni 1.066 4.709 51.547", "Ni -4.173 11.188 48.735", "Ge -3.416 9.670 50.341", "Ge -5.307 9.442 47.535", "Ge 1.507 3.819 49.286", "Ge -4.631 12.096 52.120", "Ni -2.984 8.799 53.686", "Ni -4.188 11.206 54.348", "Ge -5.321 9.460 53.140", "Ge 1.501 3.841 54.894", "Ni -0.138 7.122 45.259", "Ni -1.344 9.535 45.922", "Ge 2.204 6.444 44.727", "Ge 0.987 8.861 46.474", "Ni 2.643 5.564 48.077", "Ni -0.140 7.121 50.900", "Ni -1.340 9.527 51.551", "Ni 1.438 7.965 48.735", "Ge 2.200 6.453 50.343", "Ge 0.307 6.220 47.524", "Ge -0.898 8.638 49.292", "Ge 0.986 8.885 52.120", "Ni 2.635 5.588 53.686", "Ni 1.431 7.996 54.348", "Ge 0.297 6.249 53.140", "Ge -0.906 8.657 54.894", "Ni -2.539 11.951 45.266", "Ni -3.743 14.338 45.928", "Ge -0.214 11.284 44.696", "Ge -5.419 5.666 46.474", "Ni 0.234 10.382 48.079", "Ni -2.545 11.940 50.899", "Ni -3.750 14.342 51.549", "Ni -0.964 12.794 48.737", "Ge -0.206 11.274 50.342", "Ge -2.098 11.053 47.532", "Ge -3.305 13.455 49.290", "Ge -5.433 5.675 52.120", "Ni 0.227 10.404 53.686", "Ni -0.977 12.812 54.348", "Ge -2.110 11.065 53.140", "Ge -3.314 13.473 54.894"]}, "notes_on_the_results": {"warnings": ["In r²SCAN the Fermi level of the clean and doped cells lies at or past a band edge of Ge. Carriers then limit the shift, which depends on the method's gap and the slab's thickness.", "In HSE06 the Fermi level of the clean and doped cells lies at or past a band edge of Ge. Carriers then limit the shift, which depends on the method's gap and the slab's thickness.", "In r²SCAN a site about halfway to the interior of Ge differs from the like site there by −0.38 eV, so that reference depends on its depth or its neighbours."]}, "run_times": ["r²SCAN relaxation in our DFT code, 29 runs (265 to 266 atoms): 722 to 1,661 s each on 32 vCPUs (AMD EPYC).", "search of the dopant's sites with the learned potential PET-MAD (265 atoms): 1,196 s on 16 vCPUs (AMD EPYC).", "r²SCAN single point in our DFT code, 14 runs (2 to 265 atoms): 5 to 741 s each on 16 vCPUs (AMD EPYC, Intel Xeon).", "r²SCAN single point in our DFT code, 11 runs (265 atoms): 443 to 1,050 s each on 32 vCPUs (AMD EPYC).", "run in our DFT code that needed a larger machine (265 atoms): 1,154 s on 32 vCPUs (AMD EPYC).", "r²SCAN single point in our DFT code (265 atoms): 739 s on 60 vCPUs (Intel Xeon).", "HSE06 single point in our DFT code, 12 runs (265 atoms): 586 to 1,645 s each on 60 vCPUs (AMD EPYC, Intel Xeon).", "r²SCAN band edges of a bulk crystal in our DFT code, 2 runs (2 atoms): 6 to 7 s each on 16 vCPUs (AMD EPYC).", "HSE06 band edges of a bulk crystal in our DFT code (2 atoms): 9 s on 16 vCPUs (AMD EPYC)."]}